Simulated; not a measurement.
{"formula": "Ga27As26N", "space_group": "P1", "property": "point defect", "of": {"defect": "Si on Ga's site", "site": ["Ga", "1a", 0.2599, 0.5225, 0.9256]}, "method": {"name": "HSE06 supercell at one k-point, with the atoms held where r²SCAN left them after a search in PBEsol, and corrected for its size", "program": "VASP 6.6.1, with our DFT code for the band gap and the permittivities, and pydefect 0.10.1 for the correction", "known_error": "Twenty donors' levels were 0.13 eV from measured ones on average, but the eight deeper than 0.1 eV were 0.3 off and the worst 1.2."}, "notes": ["Charges from +1 to −1 were calculated, in a supercell of 108 atoms whose images lie 13.8 Å apart. There, at one mean-value k-point, away from Γ, VASP relaxed 14 defect structures with PBEsol, and then, with r²SCAN, the best at each charge that the defect held. A relaxation stops, often at its first step in the second functional, once it is predicted to gain under 4 meV more in the first or 8 meV in the second, and that gain is counted. One that runs out of steps may have up to 50 meV left. The size correction (after Kumagai and Oba) uses a static permittivity of 14.1. Of three sites it is on the one that is lowest at a charge of +1, by 0.05 and 0.07 eV in PBEsol. Its other charges were started only there, and on another site its levels may differ. Of the 27 sites that Ga has, only three were calculated.", "But for a few atoms, the crystal's cell is nearly 27 copies of a smaller one. The smaller cell's bands and phonon branches are folded into this one's zone, so a gap may be direct, or a state or mode lie at Γ, only by that folding.", "Only the nearest neighbours are listed, so longer bonds may be left out.", "A shallow level's depth isn't the hybrid's own, since the model takes its mass and permittivity from the study in r²SCAN."], "caution": "Some of these results are doubtful; see the notes after them.", "structure": {"cell": {"a": 6.882, "b": 13.181, "c": 14.335, "alpha": 67.9, "beta": 85.42, "gamma": 85.01}, "sites": [["Ga", "1a", 0, 0, 0], ["Ga", "1a", 0.0177, 0.1609, 0.4059], ["Ga", "1a", 0.0405, 0.0774, 0.6989], ["Ga", "1a", 0.1148, 0.2237, 0.1156], ["Ga", "1a", 0.1475, 0.2975, 0.8168], ["Ga", "1a", 0.1812, 0.3713, 0.5194], ["Ga", "1a", 0.2198, 0.4449, 0.2231], ["Ga", "1a", 0.2599, 0.5225, 0.9256], ["Ga", "1a", 0.2938, 0.5942, 0.6295], ["Ga", "1a", 0.3386, 0.6636, 0.334], ["Ga", "1a", 0.3704, 0.7435, 0.0373], ["Ga", "1a", 0.4067, 0.8224, 0.7366], ["Ga", "1a", 0.4372, 0.8952, 0.4421], ["Ga", "1a", 0.482, 0.9686, 0.1477], ["Ga", "1a", 0.5194, 0.041, 0.8449], ["Ga", "1a", 0.573, 0.1292, 0.5289], ["Ga", "1a", 0.605, 0.1901, 0.2831], ["Ga", "1a", 0.6293, 0.2587, 0.9705], ["Ga", "1a", 0.6667, 0.3339, 0.6692], ["Ga", "1a", 0.7044, 0.3786, 0.3759], ["Ga", "1a", 0.7416, 0.4822, 0.0754], ["Ga", "1a", 0.7755, 0.5571, 0.7779], ["Ga", "1a", 0.8087, 0.6281, 0.4793], ["Ga", "1a", 0.8485, 0.6998, 0.1887], ["Ga", "1a", 0.8888, 0.7797, 0.8882], ["Ga", "1a", 0.9213, 0.8525, 0.5898], ["Ga", "1a", 0.9612, 0.9253, 0.2972], ["As", "1a", 0.0252, 0.804, 0.0298], ["As", "1a", 0.0615, 0.8817, 0.7291], ["As", "1a", 0.0897, 0.9627, 0.4333], ["As", "1a", 0.1371, 0.0294, 0.1391], ["As", "1a", 0.1745, 0.1032, 0.8408], ["As", "1a", 0.2103, 0.1797, 0.5378], ["As", "1a", 0.2466, 0.2488, 0.259], ["As", "1a", 0.2868, 0.3262, 0.9562], ["As", "1a", 0.3226, 0.3991, 0.6586], ["As", "1a", 0.368, 0.4664, 0.363], ["As", "1a", 0.3983, 0.5482, 0.066], ["As", "1a", 0.4342, 0.6257, 0.7666], ["As", "1a", 0.4671, 0.6983, 0.4716], ["As", "1a", 0.5096, 0.7718, 0.1768], ["As", "1a", 0.5456, 0.8452, 0.8783], ["As", "1a", 0.5833, 0.927, 0.577], ["As", "1a", 0.6216, 0.9983, 0.2883], ["As", "1a", 0.6572, 0.0671, 0.9875], ["As", "1a", 0.6947, 0.1435, 0.6832], ["As", "1a", 0.7669, 0.2855, 0.1136], ["As", "1a", 0.8032, 0.3612, 0.8104], ["As", "1a", 0.836, 0.4308, 0.5079], ["As", "1a", 0.8742, 0.5021, 0.2193], ["As", "1a", 0.9155, 0.5848, 0.917], ["As", "1a", 0.9494, 0.6567, 0.6188], ["As", "1a", 0.9932, 0.7295, 0.3248], ["N", "1a", 0.7264, 0.2146, 0.3984]], "relaxed_in": "r²SCAN", "starting_structure": "a calculated one from the Open Quantum Materials Database"}, "values": {"host_band_gap_eV": 1.07, "stable_charges": [1, 0], "transition_levels": [{"charges": "+1/0", "above_valence_band_eV": 1.07, "below_conduction_band_eV": 0.0, "kind": "shallow donor"}]}, "ground_state": {"method": "r²SCAN", "program": "our DFT code", "energy_above_hull_meV_per_atom": 28, "magnetic_order": "none"}, "notes_on_the_results": {"notes": ["VASP then ran HSE06 on two of the defect's structures and on the perfect cell, with the atoms held. Those are the states that were stable in r²SCAN or might become so, and the hybrid hasn't tested any other charge. The valence-band top is the perfect cell's highest level, moved by r²SCAN's step from its k-point to the true top, and the gap of 1.1 eV is HSE06's by our DFT code.", "As the Fermi level rises through the gap, the defect's charge goes from +1 to 0. (+1/0) is shallow: no deeper state of its electron was found, and a hydrogen-like model with a calculated band mass of 0.082 free-electron masses binds it by under 0.01 eV. No negative state was found to be stable in the gap.", "Counting from the valence-band top, the study from r²SCAN's energies, in the same gap, has (+1/0) shallow, under 0.01 eV from the conduction-band bottom by a hydrogen-like model.", "At a charge of +1, it has 4 As at 2.39 Å, where Ga had 4 As at 2.44 Å.", "In HSE06 some of the charge is in a band at a charge of 0, so that state is left out.", "These further numbers aren't settled. A state at a charge of 0 isn't counted, since some of the charge is in a band. If it is counted, then by HSE06's own states, at +1 and 0, (+1/0) lies 0.62 eV inside the conduction band. The energy of so spread an electron depends on the cell. At its one k-point, the perfect crystal's lowest empty level lies 0.82 eV above the conduction-band bottom, and the electron gains up to 0.05 eV by exchange with itself.", "The remaining notes are on the crystal's structure and ground state.", "At its size, the gap in r²SCAN is typically 20 to 40% too narrow, by our tests, and can be under half the real one."]}, "run_times": {"this_property": ["Our DFT code, r²SCAN single point (54 atoms, 12 k-points): 3.2 min on 4 vCPUs (Intel Xeon Platinum 8375C).", "Our DFT code, HSE06 single point (54 atoms, 4 k-points): 11 min on 32 vCPUs (AMD EPYC).", "Our DFT code, r²SCAN single point with band energies (54 atoms, 20 k-points, bands at 4 k-points): 61 s on 16 vCPUs (AMD EPYC).", "Our DFT code, r²SCAN DFPT Γ-point phonons, permittivity and Born charges with their ground state (54 atoms, 36 k-points, further k-points of its own for the field's response): 2.4 h on 16 vCPUs (AMD EPYC).", "pydefect, finite-size charge corrections, 14 runs: 2 to 4 s each on 4 vCPUs, summing to 31 s.", "Its runs, timed or not, include those on the perfect crystal, and the semilocal search for the defect's structures."]}}